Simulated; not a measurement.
{"formula": "TlOBr", "space_group": "Pmmn", "property": "band gap", "method": {"name": "HSE06, without phonons or spin–orbit coupling, but for the values that name the coupling", "program": "dft", "known_error": "In our tests on 150 semiconductors to which it gave 1 to 4 eV, HSE06 missed the measured gap by 0.3 eV on average, and was up to about 1 eV too narrow in ionic ones."}, "notes": ["The change that spin–orbit coupling makes to the gap is from HSE06 made self-consistent with it.", "In our tests on 16 gaps under 4 eV, HSE06 with the coupling was 0.2 eV narrower than measured on average, and it can be 1 eV narrower in an ionic crystal.", "Coordinates of k are in the reciprocal axes of the conventional cell."], "caution": "The crystal's structure or ground state is in some doubt; see the notes after the results.", "values": {"band_gap_eV": 1.58, "gap_type": "indirect", "valence_top_at": "zone-boundary point k = (0, 0, 0.5)", "conduction_bottom_at": "Γ", "least_direct_gap_eV": 1.76, "least_direct_gap_at": "Γ", "band_gap_with_spin_orbit_eV": 1.52, "least_direct_gap_with_spin_orbit_eV": 1.67}, "structure": {"origin_choice": 2, "cell": {"a": 3.779, "b": 4.164, "c": 8.723}, "sites": [["Tl", "2a", 0.25, 0.25, 0.1227], ["Br", "2b", 0.25, 0.75, 0.6496], ["O", "2b", 0.25, 0.75, 0.0372]], "relaxed_in": "r²SCAN+rVV10", "starting_structure": "a calculated one, made by putting other elements into a structure from the Materials Project or the Crystallography Open Database and relaxing it with the learned potential PET-OMat"}, "ground_state": {"method": "r²SCAN+rVV10", "program": "dft", "energy_above_hull_meV_per_atom": 0, "band_gap_eV": 1.0, "band_gap_with_spin_orbit_eV": 0.93, "magnetic_order": "none"}, "notes_on_the_results": {"notes": ["The remaining notes are on the crystal's structure and ground state.", "Learned potentials relaxed some other structures of this formula and put them higher, and DFT didn't calculate them, so one may still be lower."]}, "run_times": {"this_property": ["HSE06 single point with band energies, 2 runs (6 atoms): 7 s (24 k-points, bands at 1 k-point) and 12 s (147 k-points, bands at 9 k-points) on 16 vCPUs.", "HSE06+SOC single point with band energies (6 atoms, 24 k-points, bands at 1 k-point): 19 s on 16 vCPUs (AMD EPYC).", "Together these used 10 vCPU-minutes."]}}